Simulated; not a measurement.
{"formula": "Ca2Ir2O7", "space_group": "Fd-3m", "property": "shifts of the vibrations at Γ with pressure", "method": {"name": "harmonic modes at Γ, from force constants by displacements in r²SCAN, in cells with 2% less and more volume, with the shape and atoms relaxed, in the same magnetic order", "program": "The DFT code, with our own scripts for the modes and their slopes", "known_error": "In our only test on a metal, Sb, the slope was nearly twice the measured one, while in 14 insulators without moments, half of 62 measured slopes, all under 10 cm⁻¹ per GPa, were met within 0.4."}, "notes": ["A Grüneisen parameter is −d ln ν/d ln V, and a slope is that times the frequency over the bulk modulus, both at zero pressure and 0 K.", "In our tests, two codes' Grüneisen parameters differed by up to 0.15 for lines above 170 cm⁻¹, and mostly by up to 0.4 for those from 90 to 150, and none under 90 was compared. For a line near 90 cm⁻¹ that pressure softens fast, they were −5.9 and −4.4.", "In our tests on 20 non-magnetic metals in r²SCAN, 1.5 times the k-points along each axis changed the highest line's Grüneisen parameter by 3% or less in 18, and by 10 and 14% in the other two.", "The magnetic order lowers the symmetry, and so splits some lines. Their means are given.", "The k-points can move a metal's low modes far: in our tests a denser mesh raised one by half in one metal, and made a large imaginary one real in another.", "The values leave out spin–orbit coupling.", "The remaining notes are on the crystal's structure and ground state.", "Without a U, r²SCAN can turn an insulating oxide or halide with moments into a metal.", "r²SCAN can give a metal moments that are too large, or that the real one lacks, and can choose the wrong order."], "caution": "Some of these results are doubtful; see the notes after them.", "values": {"highest_mode_slope_cm-1_per_GPa": 7.0, "highest_mode_gruneisen_parameter": 1.81, "least_gruneisen_parameter_of_modes_from_50_cm-1": -0.2, "modes": [{"frequency_cm-1": 120, "symmetry": "T2u", "allowed_in": "neither Raman nor infrared", "gruneisen_parameter": 1.6, "slope_cm-1_per_GPa": 1.1, "kinetic_energy_and_motion": "Ca 64%, Ir 30%"}, {"frequency_cm-1": 123, "symmetry": "Eu", "allowed_in": "neither Raman nor infrared", "gruneisen_parameter": 0.8, "slope_cm-1_per_GPa": 0.5, "kinetic_energy_and_motion": "Ir 51%, Ca 43%"}, {"frequency_cm-1": 124, "symmetry": "T1u", "allowed_in": "infrared", "gruneisen_parameter": 1.4, "slope_cm-1_per_GPa": 1.0, "kinetic_energy_and_motion": "Ca 58%, Ir 26%, O 16%"}, {"frequency_cm-1": 150, "symmetry": "T2u", "allowed_in": "neither Raman nor infrared", "gruneisen_parameter": 2.2, "slope_cm-1_per_GPa": 1.9, "kinetic_energy_and_motion": "Ir 59%, Ca 35%"}, {"frequency_cm-1": 160, "symmetry": "T1g", "allowed_in": "neither Raman nor infrared", "gruneisen_parameter": -0.2, "slope_cm-1_per_GPa": -0.1, "kinetic_energy_and_motion": "O 100%"}, {"frequency_cm-1": 182, "symmetry": "T1u", "allowed_in": "infrared", "gruneisen_parameter": 0.82, "slope_cm-1_per_GPa": 0.8, "kinetic_energy_and_motion": "Ca 57%, Ir 26%, O 17%"}, {"frequency_cm-1": 204, "symmetry": "Eu", "allowed_in": "neither Raman nor infrared", "gruneisen_parameter": 2.52, "slope_cm-1_per_GPa": 2.9, "kinetic_energy_and_motion": "Ca 55%, Ir 29%, O 16%"}, {"frequency_cm-1": 218, "symmetry": "T1u", "allowed_in": "infrared", "gruneisen_parameter": 1.49, "slope_cm-1_per_GPa": 1.8, "kinetic_energy_and_motion": "Ir 49%, Ca 31%, O 20%"}, {"frequency_cm-1": 252, "symmetry": "A2u", "allowed_in": "neither Raman nor infrared", "gruneisen_parameter": 1.11, "slope_cm-1_per_GPa": 1.6, "kinetic_energy_and_motion": "Ir 99%"}, {"frequency_cm-1": 270, "symmetry": "T2g", "allowed_in": "Raman", "gruneisen_parameter": 1.12, "slope_cm-1_per_GPa": 1.7, "kinetic_energy_and_motion": "O 100%"}, {"frequency_cm-1": 304, "symmetry": "Eg", "allowed_in": "Raman", "gruneisen_parameter": 1.57, "slope_cm-1_per_GPa": 2.7, "kinetic_energy_and_motion": "O 100%"}, {"frequency_cm-1": 305, "symmetry": "T2u", "allowed_in": "neither Raman nor infrared", "gruneisen_parameter": 0.64, "slope_cm-1_per_GPa": 1.1, "kinetic_energy_and_motion": "O 92%"}, {"frequency_cm-1": 350, "symmetry": "A2u", "allowed_in": "neither Raman nor infrared", "gruneisen_parameter": 1.38, "slope_cm-1_per_GPa": 2.7, "kinetic_energy_and_motion": "Ca 95%"}, {"frequency_cm-1": 385, "symmetry": "T2g", "allowed_in": "Raman", "gruneisen_parameter": 1.31, "slope_cm-1_per_GPa": 2.8, "kinetic_energy_and_motion": "O 100%"}, {"frequency_cm-1": 399, "symmetry": "T1u", "allowed_in": "infrared", "gruneisen_parameter": 0.58, "slope_cm-1_per_GPa": 1.3, "kinetic_energy_and_motion": "O 77%, Ir 16%"}, {"frequency_cm-1": 403, "symmetry": "T1u", "allowed_in": "infrared", "gruneisen_parameter": 1.36, "slope_cm-1_per_GPa": 3.1, "kinetic_energy_and_motion": "O 73%, Ca 26%"}, {"frequency_cm-1": 434, "symmetry": "Eu", "allowed_in": "neither Raman nor infrared", "gruneisen_parameter": 1.3, "slope_cm-1_per_GPa": 3.2, "kinetic_energy_and_motion": "O 78%, Ir 19%"}, {"frequency_cm-1": 452, "symmetry": "T1u", "allowed_in": "infrared", "gruneisen_parameter": 1.35, "slope_cm-1_per_GPa": 3.4, "kinetic_energy_and_motion": "O 85%"}, {"frequency_cm-1": 471, "symmetry": "A2u", "allowed_in": "neither Raman nor infrared", "gruneisen_parameter": 0.17, "slope_cm-1_per_GPa": 0.4, "kinetic_energy_and_motion": "O 94%"}, {"frequency_cm-1": 479, "symmetry": "T2g", "allowed_in": "Raman", "gruneisen_parameter": 1.15, "slope_cm-1_per_GPa": 3.1, "kinetic_energy_and_motion": "O 100%"}, {"frequency_cm-1": 487, "symmetry": "A1g", "allowed_in": "Raman", "gruneisen_parameter": 0.1, "slope_cm-1_per_GPa": 0.3, "kinetic_energy_and_motion": "O 100%"}, {"frequency_cm-1": 630, "symmetry": "T1u", "allowed_in": "infrared", "gruneisen_parameter": 1.87, "slope_cm-1_per_GPa": 6.6, "kinetic_energy_and_motion": "O 93%; stretches Ir–O"}, {"frequency_cm-1": 652, "symmetry": "T1g", "allowed_in": "neither Raman nor infrared", "gruneisen_parameter": 1.85, "slope_cm-1_per_GPa": 6.8, "kinetic_energy_and_motion": "O 100%; stretches Ir–O"}, {"frequency_cm-1": 688, "symmetry": "T2g", "allowed_in": "Raman", "gruneisen_parameter": 2.41, "slope_cm-1_per_GPa": 9.3, "kinetic_energy_and_motion": "O 100%; stretches Ir–O"}, {"frequency_cm-1": 691, "symmetry": "T2u", "allowed_in": "neither Raman nor infrared", "gruneisen_parameter": 1.81, "slope_cm-1_per_GPa": 7.0, "kinetic_energy_and_motion": "O 96%; stretches Ir–O"}], "bulk_modulus_GPa": 178}, "structure": {"origin_choice": 2, "cell": {"a": 10.189}, "sites": [["Ca", "16c", 0, 0, 0], ["Ir", "16d", 0.5, 0.5, 0.5], ["O", "8a", 0.125, 0.125, 0.125], ["O", "48f", 0.4279, 0.125, 0.125]], "relaxed_in": "r²SCAN", "starting_structure": "a calculated one from the Alexandria database"}, "ground_state": {"method": "r²SCAN", "program": "dft", "energy_above_hull_meV_per_atom": 0, "magnetic_order": "ferromagnetic"}, "notes_on_the_results": {"notes": ["If it's really a metal, free electrons largely hide the infrared lines.", "Its harmonic spectrum, by frozen waves, isn't settled, since shifts of the atoms by about 0.003 Å changed the energy or the moments by more than harmonic forces allow. So its stability isn't known, and the same may have spoilt the numbers here.", "The remaining notes are on the crystal's structure and ground state.", "The moments vanish in a run with spin–orbit coupling, so the magnetic order that is given may exist only without it."]}, "run_times": {"this_property": ["r²SCAN relaxation in a fixed cell, 5 runs (22 atoms, 7×7×7 k-mesh, spin-polarised): from 23 s (1 step) to 42 s (3 steps) on 16 vCPUs (AMD EPYC), summing to 3.0 min.", "r²SCAN finite-difference Γ-point phonons with their ground state, 3 runs (22 atoms, 7×7×7 k-mesh, spin-polarised): 22 to 30 min each on 16 vCPUs (AMD EPYC), summing to 78 min.", "Together these used 22 vCPU-hours."]}}